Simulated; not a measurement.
{"formula": "YRhAl5", "space_group": "P4/mmm", "property": "electric field gradients and quadrupole couplings", "method": {"name": "r²SCAN", "program": "dft", "known_error": "In our tests on 74 crystals, 83 quadrupole couplings of various elements lay typically 10% from the measured ones, and within 25% four times in five, though small ones can be far off."}, "notes": ["The gradients are for atoms at rest. Vzz is the tensor's principal value of largest size. A coupling is the size of eQVzz/h, for the isotope's tabulated quadrupole moment Q (Stone, IAEA, INDC(NDS)-0833, 2021). A site's number counts its element's sites in the structure's order."], "caution": "Some of these results are doubtful; see the notes after them.", "structure": {"cell": {"a": 4.271, "c": 6.895}, "sites": [["Y", "1a", 0, 0, 0], ["Rh", "1b", 0, 0, 0.5], ["Al", "1c", 0.5, 0.5, 0], ["Al", "4i", 0, 0.5, 0.3057]], "relaxed_in": "r²SCAN", "starting_structure": "a calculated one, made by putting other elements into a structure from the Materials Project or the Crystallography Open Database and relaxing it with the learned potential PET-OMat"}, "values": {"sites": {"Y": {"Vzz_1e21_V_per_m2": -1.24, "asymmetry": 0.0}, "Rh": {"Vzz_1e21_V_per_m2": null}, "Al1": {"Vzz_1e21_V_per_m2": 1.29, "asymmetry": 0.0, "Vzz_axis": "along c", "isotope": "27Al", "quadrupole_coupling_size_MHz": 4.56, "highest_NQR_line_MHz": 1.37}, "Al2": {"Vzz_1e21_V_per_m2": 4.22, "asymmetry": 0.5, "Vzz_axis": "at right angles to c", "isotope": "27Al", "quadrupole_coupling_size_MHz": 14.9, "highest_NQR_line_MHz": 4.29}}}, "ground_state": {"method": "r²SCAN", "program": "dft", "energy_above_hull_meV_per_atom": 26, "magnetic_order": "none"}, "notes_on_the_results": {"notes": ["In 10²¹ V/m², Vzz comes out as −0.34 (asymmetry 0.00) at Rh. That isn't given as a value, since it changes much with the k-points.", "By Löwdin's projections, Al1's p orbital along the axis of Vzz holds 0.70 electrons, and the two across it 0.76 each on average; Al2's p orbital along the axis of Vzz holds 0.54 electrons, and the two across it 0.77 each on average. These counts move charge from anions to cations, so they compare only between sites with like neighbours, and to about 0.03 electron. In our tests such counts followed large changes of a gradient, but not always those of about 10%.", "At Y, a coarser mesh of k-points may change the gradient by up to a quarter, or by 0.04 × 10²¹ V/m² where it is small."]}, "run_times": {"this_property": ["r²SCAN single point with electric field gradients (7 atoms, 3,150 k-points): 6 s on 16 vCPUs (AMD EPYC).", "r²SCAN single point with electric field gradients (7 atoms, 1,452 k-points): 10 s on 4 vCPUs (AMD EPYC).", "r²SCAN single point (7 atoms, 640 k-points): 9 s on 4 vCPUs (AMD EPYC).", "Together these used 2.9 vCPU-minutes."]}}